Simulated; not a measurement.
{"material": "amorphous SiO₂/largely crystalline HfO₂ with an oxide layer of 75% Dy and 25% Ce", "family": "dipole layers between amorphous silica and largely crystalline hafnia", "design": {"dopant": "Ce", "codopant": "Dy", "share": 75}, "added_cations_1e14_per_cm2": {"Ce": 1.81, "Dy": 5.44}, "method": "Learned potentials made this structure. NEP89 quenched the two films, and PET-MAD relaxed them, and then, with every mass set to 25 u, melted the middle of the stack at 5000 K, held it at 3200 K for 4.5 ps, cooled it to 1400 K in 9 ps and then to 100 K, and relaxed it. r²SCAN in our DFT code at 500 eV (PAW, Γ point, dipole correction) then relaxed it for up to 12 steps, towards 0.12 eV/Å. Atoms tagged 0 stayed where the potentials put them, and those tagged 2 moved as one body. The undoped stacks' and crystalline oxides' values were calculated beforehand in our DFT code, with the same PAW files. A threshold shift is the vacuum step of a blank, which is the same stack with a layer of HfO₂, less this stack's. The learned potential is poor for open 4f shells, so it melted Y in place of Dy, and only the DFT relaxation tells the two apart. There Dy is trivalent, with its 4f electrons held in the core, so their levels are left out of the gap.", "check_against_measurements": "This method missed its check: for six elements, differences between mean shifts were 0.32 V off, where 0.25 was allowed and predicting no change gives 0.44. That supports a large change's direction, and not its size. The other quantities are unchecked. No measured shift was compared for Ce. Measured with Dy alone, in other stacks: about −0.25 V from a 1 nm cap, of which an unknown share reached the interface (Van Elshocht et al., Journal of Vacuum Science and Technology B 27, 209, 2009).", "limits": "There is no silicon channel, gate metal or fixed charge, and the layer was put at the interface by hand. The potentials have no explicit long-range electrostatics. PET-MAD's energies favour large dipoles more than r²SCAN's do, so it probably exaggerates differences between layers. The slab's free faces can set its gap. The melt's height is fixed by an assumed volume for each oxide, which the added thickness mostly repeats.", "note": "This is one small glass. Its step scatters from glass to glass by 0.6 to 1.2 V, depending on the layer, so only the mean of many is a prediction. A state's shares are as our DFT code divides it among the atoms, and another division would give other shares.", "caution": "Some of these results are doubtful; see the notes after them.", "zero_of_the_shifts": "The blank only adds HfO₂ to HfO₂, which should shift nothing, yet its vacuum step lies 0.26 ± 0.05 V from that of the stack with no layer, for an unknown cause. So the zero of these shifts is unsure by about that much, and those from the blank were mostly more negative than the measured ones.", "threshold_shift_of_all_cells_V": {"mean": -0.515, "standard_error": 0.065, "cells": 123, "mean_from_the_stack_with_no_layer": -0.246}, "r2SCAN": {"vacuum_step_hafnia_less_silica_eV": -0.286, "slab_gap_eV": 1.291, "highest_filled_state_shares": {"O": 0.95, "Si": 0.0, "Hf": 0.05, "Ce": 0.0, "Dy": 0.0}, "lowest_empty_state_shares": {"O": 0.04, "Si": 0.0, "Hf": 0.0, "Ce": 0.96, "Dy": 0.0}, "threshold_shift_V": -0.448, "largest_force_left_eV_per_angstrom": 0.073, "dopants": {"Ce": {"effective_coordination_number": 4.46, "oxygen_bond_angstrom": 2.23, "share_of_its_oxygens_on_Si": 0.09, "share_of_its_oxygens_on_Hf": 1.0}, "Dy": {"effective_coordination_number": 5.21, "oxygen_bond_angstrom": 2.287, "share_of_its_oxygens_on_Si": 0.55, "share_of_its_oxygens_on_Hf": 0.62}}, "Si_O_Si_bridges": 39, "oxygens_on_one_Si": 18, "O_O_bonds": 0}, "structure_from_the_learned_potentials": {"cell_angstrom": [10.5, 10.5, 29.0], "elements": "O O Si O O O O O O O Si O O O Si Si O O Si Si O O Si Si O O Si O Si Si O Si Si Si Si Si O Si Si O Si O Si O O O O O Si O O O O O O Si O O O O O O O Si O O Si O O O O O O Hf Hf Hf O O O Hf O O O O O Hf O O O Hf Hf Hf O O O Hf O O O O O Hf O O O O O O O Hf O O O O Hf O Hf O O Hf Hf O O O Hf O O O O O Hf O Hf Hf Hf Hf O Hf O O O Hf O Hf Ce Dy O O O Ce O Dy O O O Dy Dy O O Dy O O Dy O O", "tags": "101000101101001011110110100000111000111111111010111100001000001000010111221122212111221111121222212112122121221211111212211122222221111211122221111111111111111111111", "positions_angstrom": [[8.494, 8.797, 9.868], [10.096, 2.97, 5.937], [4.082, 2.606, 17.55], [10.276, 7.886, 8.06], [8.275, 9.634, 7.417], [0.673, 5.413, 7.179], [8.465, 5.54, 9.919], [6.567, 9.819, 5.272], [1.427, 6.278, 9.614], [10.061, 9.658, 14.44], [7.968, 6.648, 6.286], [6.471, 3.342, 13.036], [10.433, 0.871, 7.482], [6.603, 4.826, 8.278], [5.11, 8.27, 10.582], [10.237, 1.318, 5.927], [7.677, 6.505, 14.556], [9.581, 10.024, 11.884], [0.21, 10.187, 13.039], [1.616, 4.954, 10.663], [8.426, 7.992, 5.43], [6.112, 1.887, 10.87], [1.761, 1.867, 13.805], [3.906, 7.888, 7.836], [6.135, 7.084, 10.072], [9.047, 0.356, 5.303], [1.273, 0.52, 8.313], [5.052, 3.951, 6.456], [8.095, 9.594, 5.804], [8.754, 8.41, 8.369], [6.199, 4.666, 10.902], [5.048, 0.71, 11.148], [3.125, 2.435, 9.576], [2.573, 0.771, 5.773], [4.541, 2.48, 6.907], [5.128, 10.182, 5.937], [1.21, 9.921, 9.485], [6.666, 3.527, 16.755], [9.007, 8.57, 11.377], [1.621, 9.341, 12.803], [6.838, 5.627, 9.726], [3.606, 1.257, 10.591], [6.811, 3.218, 11.46], [2.788, 3.933, 10.153], [7.132, 7.168, 19.893], [2.347, 10.496, 7.208], [4.779, 0.462, 12.711], [4.578, 6.407, 7.687], [9.27, 4.101, 9.902], [0.178, 4.225, 10.68], [5.632, 9.814, 10.506], [8.32, 3.134, 10.802], [7.896, 7.128, 7.855], [5.435, 1.147, 6.619], [3.135, 2.264, 6.111], [9.962, 4.317, 6.899], [0.479, 3.934, 17.502], [4.354, 2.448, 8.514], [2.32, 7.533, 7.597], [6.473, 6.124, 5.929], [8.878, 5.3, 6.176], [1.109, 0.936, 5.092], [3.912, 8.29, 9.414], [0.96, 6.769, 8.073], [9.624, 3.639, 8.346], [4.681, 8.892, 6.822], [5.628, 5.337, 7.08], [1.971, 5.567, 12.117], [3.78, 10.468, 5.013], [8.174, 0.684, 16.973], [6.437, 4.87, 15.89], [1.75, 1.966, 8.891], [5.847, 5.69, 21.976], [7.102, 2.188, 23.558], [2.057, 4.763, 14.019], [1.421, 2.4, 16.767], [8.57, 5.692, 22.163], [5.848, 2.189, 21.976], [5.81, 0.439, 23.932], [4.002, 9.222, 19.274], [5.808, 7.445, 23.932], [1.072, 2.981, 14.855], [8.043, 3.358, 17.495], [3.561, 8.471, 17.445], [0.555, 3.941, 23.924], [9.686, 7.441, 22.451], [2.706, 2.785, 18.426], [4.737, 1.174, 17.967], [0.234, 0.911, 17.19], [5.399, 5.739, 19.644], [3.92, 6.698, 16.821], [7.104, 9.187, 23.558], [9.707, 0.212, 20.304], [3.322, 2.191, 22.172], [5.851, 9.186, 21.974], [9.685, 3.94, 22.45], [0.556, 0.44, 23.925], [4.417, 7.534, 20.299], [8.572, 9.19, 22.164], [7.461, 8.866, 16.285], [0.222, 5.543, 14.489], [4.434, 7.443, 22.462], [8.798, 5.926, 17.682], [8.252, 7.439, 23.981], [2.997, 3.941, 23.984], [5.806, 6.581, 17.699], [5.809, 3.943, 23.933], [4.518, 3.92, 20.389], [8.25, 3.941, 23.976], [1.847, 9.189, 23.557], [9.46, 9.05, 18.33], [0.555, 7.44, 23.925], [7.055, 4.553, 19.776], [9.862, 4.071, 20.158], [0.278, 5.932, 16.706], [0.94, 6.439, 18.481], [5.588, 2.142, 19.902], [0.598, 5.685, 21.968], [7.275, 1.245, 19.577], [1.848, 5.688, 23.556], [7.104, 5.691, 23.557], [3.59, 5.588, 18.539], [4.562, 0.48, 20.381], [7.944, 7.926, 12.37], [9.685, 0.441, 22.452], [3.32, 9.193, 22.172], [2.996, 0.441, 23.987], [3.321, 5.692, 22.17], [0.595, 2.188, 21.97], [8.251, 0.439, 23.979], [4.436, 0.441, 22.463], [3.474, 2.772, 16.079], [0.319, 9.11, 19.817], [9.41, 9.715, 16.457], [7.439, 6.838, 16.516], [4.437, 3.943, 22.461], [6.219, 2.203, 15.923], [6.258, 0.131, 16.785], [2.096, 9.675, 19.387], [0.597, 9.186, 21.97], [8.568, 2.19, 22.163], [1.849, 2.19, 23.556], [2.994, 7.441, 23.985], [8.678, 5.66, 19.693], [5.83, 5.774, 13.698], [4.78, 2.141, 14.232], [9.809, 7.597, 16.025], [2.604, 0.753, 14.594], [2.282, 5.801, 15.896], [7.546, 9.214, 19.909], [10.347, 7.633, 11.536], [9.577, 7.262, 13.803], [2.735, 2.923, 13.078], [5.395, 3.536, 17.954], [0.536, 1.268, 12.969], [1.816, 8.388, 10.837], [9.125, 2.026, 18.723], [9.674, 7.474, 20.4], [4.742, 7.319, 14.963], [1.764, 4.736, 19.472], [4.255, 8.037, 11.94], [4.144, 4.762, 14.078], [3.84, 9.343, 13.935], [5.961, 9.458, 18.493], [5.163, 10.446, 15.201]]}, "structure_after_r2SCAN": {"cell_angstrom": [10.5, 10.5, 29.0], "elements": "O O Si O O O O O O O Si O O O Si Si O O Si Si O O Si Si O O Si O Si Si O Si Si Si Si Si O Si Si O Si O Si O O O O O Si O O O O O O Si O O O O O O O Si O O Si O O O O O O Hf Hf Hf O O O Hf O O O O O Hf O O O Hf Hf Hf O O O Hf O O O O O Hf O O O O O O O Hf O O O O Hf O Hf O O Hf Hf O O O Hf O O O O O Hf O Hf Hf Hf Hf O Hf O O O Hf O Hf Ce Dy O O O Ce O Dy O O O Dy Dy O O Dy O O Dy O O", "tags": "101000101101001011110110100000111000111111111010111100001000001000010111221122212111221111121222212112122121221211111212211122222221111211122221111111111111111111111", "positions_angstrom": [[8.555, 8.833, 9.871], [10.096, 2.97, 5.937], [4.489, 2.692, 17.448], [10.276, 7.886, 8.06], [8.275, 9.634, 7.417], [0.673, 5.413, 7.179], [8.545, 5.562, 9.873], [6.567, 9.819, 5.272], [1.479, 6.28, 9.584], [10.339, 9.832, 14.371], [7.968, 6.648, 6.286], [6.678, 3.328, 12.981], [10.433, 0.871, 7.482], [6.603, 4.826, 8.278], [5.221, 8.318, 10.522], [10.237, 1.318, 5.927], [8.142, 6.515, 14.516], [9.822, 10.093, 11.822], [0.473, 10.304, 12.952], [1.702, 4.983, 10.633], [8.426, 7.992, 5.43], [6.164, 1.966, 10.742], [2.096, 1.961, 13.708], [3.906, 7.888, 7.836], [6.234, 7.117, 10.036], [9.047, 0.356, 5.303], [1.273, 0.52, 8.313], [5.052, 3.951, 6.456], [8.095, 9.594, 5.804], [8.754, 8.41, 8.369], [6.321, 4.71, 10.899], [5.157, 0.745, 11.044], [3.14, 2.422, 9.583], [2.573, 0.771, 5.773], [4.541, 2.48, 6.907], [5.128, 10.182, 5.937], [1.236, 9.906, 9.466], [7.059, 3.596, 16.608], [9.162, 8.655, 11.36], [1.832, 9.374, 12.738], [6.915, 5.653, 9.691], [3.66, 1.241, 10.583], [6.915, 3.236, 11.399], [2.841, 3.933, 10.127], [7.616, 7.312, 19.798], [2.347, 10.496, 7.208], [5.033, 0.472, 12.614], [4.578, 6.407, 7.687], [9.352, 4.123, 9.895], [0.258, 4.261, 10.671], [5.714, 9.865, 10.343], [8.424, 3.139, 10.776], [7.896, 7.128, 7.855], [5.435, 1.147, 6.619], [3.135, 2.264, 6.111], [9.962, 4.317, 6.899], [0.921, 4.085, 17.422], [4.354, 2.448, 8.514], [2.32, 7.533, 7.597], [6.473, 6.124, 5.929], [8.878, 5.3, 6.176], [1.109, 0.936, 5.092], [3.968, 8.284, 9.408], [0.96, 6.769, 8.073], [9.624, 3.639, 8.346], [4.681, 8.892, 6.822], [5.628, 5.337, 7.08], [2.136, 5.638, 12.042], [3.78, 10.468, 5.013], [8.536, 0.771, 16.963], [6.758, 4.942, 15.76], [1.758, 1.954, 8.912], [6.345, 5.814, 21.861], [7.599, 2.312, 23.443], [2.408, 4.861, 13.947], [1.818, 2.526, 16.693], [9.068, 5.816, 22.048], [6.345, 2.313, 21.861], [6.307, 0.563, 23.818], [4.453, 9.345, 19.188], [6.306, 7.569, 23.817], [1.433, 3.077, 14.775], [8.464, 3.469, 17.304], [4.05, 8.577, 17.344], [1.053, 4.065, 23.809], [10.184, 7.564, 22.336], [3.127, 2.902, 18.332], [5.129, 1.252, 17.855], [0.609, 1.059, 17.108], [5.859, 5.858, 19.546], [4.364, 6.792, 16.745], [7.602, 9.311, 23.443], [10.164, 0.345, 20.186], [3.82, 2.315, 22.057], [6.348, 9.309, 21.859], [10.182, 4.064, 22.335], [1.053, 0.564, 23.81], [4.887, 7.658, 20.188], [9.069, 9.313, 22.049], [7.859, 8.966, 16.187], [0.61, 5.683, 14.463], [4.932, 7.567, 22.347], [9.246, 6.047, 17.603], [8.749, 7.562, 23.866], [3.494, 4.064, 23.869], [6.259, 6.682, 17.605], [6.306, 4.067, 23.818], [4.989, 4.044, 20.273], [8.747, 4.064, 23.861], [2.344, 9.313, 23.442], [9.881, 9.159, 18.255], [1.052, 7.564, 23.81], [7.52, 4.679, 19.635], [10.322, 4.199, 20.036], [0.703, 6.072, 16.636], [1.431, 6.597, 18.376], [6.027, 2.264, 19.797], [1.096, 5.808, 21.853], [7.72, 1.385, 19.49], [2.346, 5.812, 23.441], [7.601, 5.814, 23.442], [4.048, 5.695, 18.44], [5.038, 0.585, 20.272], [8.137, 8.048, 12.41], [10.183, 0.565, 22.337], [3.817, 9.317, 22.057], [3.493, 0.565, 23.872], [3.818, 5.816, 22.055], [1.092, 2.312, 21.855], [8.749, 0.563, 23.864], [4.934, 0.565, 22.348], [3.869, 2.852, 15.975], [0.78, 9.242, 19.717], [9.793, 9.855, 16.399], [7.881, 6.945, 16.438], [4.934, 4.067, 22.346], [6.617, 2.253, 15.799], [6.637, 0.205, 16.671], [2.549, 9.786, 19.243], [1.094, 9.31, 21.855], [9.066, 2.313, 22.048], [2.346, 2.314, 23.441], [3.492, 7.564, 23.87], [9.135, 5.798, 19.614], [6.222, 5.869, 13.636], [5.111, 2.133, 14.158], [10.223, 7.749, 15.956], [2.923, 0.824, 14.482], [2.709, 5.931, 15.799], [8.017, 9.372, 19.802], [10.481, 7.678, 11.455], [9.941, 7.394, 13.758], [3.089, 3.013, 12.997], [5.818, 3.608, 17.825], [0.877, 1.369, 12.844], [1.946, 8.404, 10.795], [9.542, 2.199, 18.624], [10.166, 7.594, 20.289], [5.206, 7.403, 14.872], [2.203, 4.876, 19.383], [4.443, 8.118, 11.916], [4.464, 4.954, 13.941], [4.14, 9.398, 13.878], [6.411, 9.58, 18.412], [5.494, 10.521, 15.101]]}, "notes_on_the_results": {"known_limit": "Where our DFT code holds a lanthanide's 4f shell in the core, it uses pslibrary's PAW files with an added f projector. That projector was set by agreement with VASP, so a repeat in VASP isn't wholly independent. "}, "run_times": ["melt and quench of 2 cells with the learned potential PET-MAD, 64 runs (165 atoms): 2,135 to 6,013 s each on 4 vCPUs (AMD EPYC, Intel Xeon).", "r²SCAN relaxation in our DFT code, 128 runs (165 atoms): 300 to 4,334 s each on 16 vCPUs (AMD EPYC, Intel Xeon).", "HSE06 single point in our DFT code, 4 runs (165 atoms): 596 to 1,143 s each on 16 vCPUs (AMD EPYC, Intel Xeon)."]}